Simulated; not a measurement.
{"formula": "Zr(SO4)2", "space_group": "Pnma", "property": "orbital make-up of the electronic states", "method": {"name": "r²SCAN, with Löwdin's projections of the states", "program": "our DFT code", "known_error": "In our tests on 61 crystals, our DFT code and VASP agreed within 0.05 eV on a centre and 1 point on a share nine times in ten, but another choice of orbitals often changes a share by 10 to 60% of itself, and typically moves a centre by 0.1 eV, or by 0.3 for an early metal's d and 0.7 for a metal's p."}, "notes": ["Our DFT code projects the states on free atoms' orbitals, made orthogonal by Löwdin's method, and our own script averages over energy, so counts and shares are approximate.", "A shell's centre is the mean energy of the middle 80% of its filled states, over all its element's atoms, and its marks are the means around their 10% and 90% points. Its count includes its share of the bonds, so a formally empty shell has one too.", "What a shell has below the lowest energy that is counted, as in the 2s bands of N, O and F, is left out, so its count can be short.", "Energies are from the valence-band top, and states are counted down to −12 eV. A shell may have gaps between its marks, so its centre is a mean and needn't be a level. Weight in a distant band can pull a mark far out, and the centre too.", "The shares of the highest filled and the lowest empty state are means over any states that are degenerate with them. Those within 0.3 eV can differ, since a flatter band nearby can outweigh that state.", "The rest of the states lies in shells that aren't named, such as most elements' outer s, or in no orbital, as between the atoms. Most metals' empty p shells aren't projected on, so their neighbours' counts and shares take in part of that weight.", "The remaining notes are on the crystal's structure and ground state.", "The gap in r²SCAN is typically 20 to 30% too narrow, by our tests."], "values": {"filled_shells": {"Zr 4d": {"electrons_per_atom": 1.7, "centre_eV": -5.08, "lower_mark_eV": -9.1, "upper_mark_eV": -1.4}, "S 3p": {"electrons_per_atom": 1.2, "centre_eV": -6.45, "lower_mark_eV": -7.6, "upper_mark_eV": -3.0}, "O 2p": {"electrons_per_atom": 4.9, "centre_eV": -3.11, "lower_mark_eV": -7.4, "upper_mark_eV": -0.4}}, "shares_within_0.3_eV_of_the_valence_band_top_percent": {"O 2p": 98, "Zr 4d": 1, "the rest": 1}, "shares_within_0.3_eV_of_the_conduction_band_bottom_percent": {"Zr 4d": 79, "O 2p": 9, "S 3p": 5, "the rest": 7}, "shares_of_the_highest_filled_state_percent": {"O 2p": 98, "the rest": 1}, "shares_of_the_lowest_empty_state_percent": {"Zr 4d": 80, "O 2p": 7, "S 3p": 7, "the rest": 6}}, "structure": {"cell": {"a": 8.628, "b": 5.472, "c": 10.974}, "sites": [["Zr", "4c", 0.2448, 0.25, 0.1038], ["S", "4c", 0.1469, 0.25, 0.4075], ["S", "4c", 0.4989, 0.25, 0.6553], ["O", "4c", 0.0693, 0.25, 0.9675], ["O", "4c", 0.1081, 0.25, 0.747], ["O", "4c", 0.2613, 0.25, 0.3081], ["O", "4c", 0.4879, 0.25, 0.1428], ["O", "8d", 0.1052, 0.5334, 0.1622], ["O", "8d", 0.1672, 0.0297, 0.4825]], "relaxed_in": "r²SCAN", "starting_structure": "a calculated one from the Materials Project"}, "ground_state": {"method": "r²SCAN", "program": "our DFT code", "energy_above_hull_meV_per_atom": 0, "magnetic_order": "none"}, "run_times": {"this_property": ["Our DFT code, r²SCAN single point with density of states (44 atoms, 45 k-points, 350-point k-mesh for the density of states): 41 s on 16 vCPUs (AMD EPYC)."]}}